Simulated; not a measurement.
{"formula": "LaRu2Ga2B", "space_group": "P4/mmm", "property": "plasma frequency and Fermi velocity", "method": {"name": "r²SCAN", "program": "The DFT code and BoltzTraP2 26.3.1", "known_error": "In our tests on 28 metals, its plasma frequencies missed the measured ones by 13% in the median and were mostly too high, most of all in the magnets Fe and FeSn, at 1.7 and 2.6 times the measured."}, "notes": ["BoltzTraP2 interpolated the bands from 189 irreducible k-points. The sums over the Fermi surface are at 300 K, without spin–orbit coupling. The plasma frequency is Drude's, unscreened. All electrons are taken to have one mean free path λ, which isn't calculated. Correlations that make electrons heavier are left out."], "structure": {"cell": {"a": 4.197, "c": 5.629}, "sites": [["La", "1a", 0, 0, 0], ["Ru", "2e", 0, 0.5, 0.5], ["Ga", "2h", 0.5, 0.5, 0.2373], ["B", "1b", 0, 0, 0.5]], "relaxed_in": "r²SCAN", "starting_structure": "a calculated one from the Alexandria database"}, "values": {"plasma_frequency_eV": 2.63, "rms_fermi_velocity_1e5_m_per_s": 4.31, "resistivity_times_mean_free_path_1e-16_ohm_m2": 32.0, "lowest_plasma_frequency_eV": 2.62, "highest_plasma_frequency_eV": 2.66, "resistivity_times_mean_free_path_along_best_axis_1e-16_ohm_m2": 30.8, "resistivity_times_mean_free_path_along_worst_axis_1e-16_ohm_m2": 34.7}, "ground_state": {"method": "r²SCAN", "program": "dft", "energy_above_hull_meV_per_atom": 0, "magnetic_order": "none"}, "notes_on_the_results": {"notes": ["The plasma frequency is 2.62 eV in the ab plane and 2.66 along c, with a root mean square of 2.63. On their own k-mesh, these sums have 0.24 states per eV and atom at the Fermi level.", "The resistivity times λ is 30.8 × 10⁻¹⁶ Ω m² in the ab plane and 34.7 along c, with a harmonic mean of 32.0."]}, "run_times": {"this_property": ["r²SCAN single point with band energies, 3 runs (6 atoms, 490 k-points): from 14 s (bands at 84 k-points) to 18 s (bands at 320 k-points) on 4 vCPUs (AMD EPYC), summing to 48 s.", "BoltzTraP2, band interpolation and Boltzmann transport, 2 runs (6 atoms): 4 s (2 bands, 84 irreducible k-points) and 4 s (3 bands, 189 irreducible k-points) on 4 vCPUs (AMD EPYC).", "Together these used 3.7 vCPU-minutes."]}}